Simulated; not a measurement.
{"formula": "SrZnAl2", "space_group": "Cmcm", "property": "Bader charges", "method": {"name": "r²SCAN, with Bader's analysis of the density", "program": "our DFT code", "known_error": "In our tests on over 100 crystals, our DFT code's and VASP's mean charges of an element differed by 0.01 e in the median, and by about 0.3 e at most, in perchlorates, where our DFT code's match a calculation with all the electrons."}, "notes": ["A Bader charge is not an oxidation state: in a salt it's usually smaller, and in an alloy it also counts how the atoms share the space.", "Our own script averages the atoms' charges, and gives any maximum of the density on a bond between two like atoms of a non-metal or metalloid to those atoms.", "Electrons between the atoms, as in an electride, count as an atom's unless the density has a maximum there."], "structure": {"cell": {"a": 4.164, "b": 11.985, "c": 7.293}, "sites": [["Sr", "4c", 0, 0.0491, 0.25], ["Zn", "4c", 0, 0.7702, 0.25], ["Al", "8f", 0, 0.3296, 0.0634]], "relaxed_in": "r²SCAN", "starting_structure": "a calculated one from the Alexandria database"}, "values": {"mean_charges_e": {"Sr": 1.3, "Zn": -1.82, "Al": 0.26}, "mean_basin_volumes_Å3": {"Sr": 21.0, "Zn": 26.6, "Al": 21.7}}, "ground_state": {"method": "r²SCAN", "program": "our DFT code", "energy_above_hull_meV_per_atom": 63, "magnetic_order": "none"}, "run_times": {"this_property": ["Our DFT code, r²SCAN single point with Bader charges (8 atoms, 480 k-points): 23 s on 4 vCPUs (AMD EPYC)."]}}